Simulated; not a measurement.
{"formula": "C7H4N2O2Se", "space_group": "P2_1", "property": "Bader charges", "method": {"name": "r²SCAN+rVV10, with Bader's analysis of the density", "program": "our DFT code", "known_error": "In our tests on over 100 crystals, our DFT code's and VASP's mean charges of an element differed by 0.01 e in the median, and by about 0.3 e at most, in perchlorates, where our DFT code's match a calculation with all the electrons."}, "notes": ["Sites are numbered by element in the order of the structure's list, and are given only where an element's atoms differ by 0.05 e or more.", "A Bader charge is not an oxidation state: in a salt it's usually smaller, and in an alloy it also counts how the atoms share the space.", "Our own script averages the atoms' charges, and gives any maximum of the density on a bond between two like atoms of a non-metal or metalloid to those atoms.", "The remaining notes are on the crystal's structure and ground state.", "In a crystal of molecules, the gap in r²SCAN+rVV10 was typically 35 to 45% narrower than by G₀W₀ in our tests."], "values": {"mean_charges_e": {"C": 0.12, "H": 0.12, "O": -0.51, "N": -0.45, "Se": 0.59}, "charges_of_unlike_sites_e": {"C1": 0.02, "C2": 0.77, "C3": -0.27, "C4": 0.03, "C5": 0.03, "C6": 0.23, "C7": 0.02, "N1": -1.25, "N2": 0.35}, "mean_basin_volumes_Å3": {"C": 10.5, "H": 5.6, "O": 16.4, "N": 14.9, "Se": 26.1}}, "structure": {"cell": {"a": 3.864, "b": 6.894, "c": 13.885, "beta": 88.3}, "sites": [["C", "2a", 0.0633, 0, 0.1723], ["C", "2a", 0.1218, 0.8311, 0.4553], ["C", "2a", 0.1413, 0.9883, 0.2697], ["C", "2a", 0.1588, 0.1644, 0.1209], ["C", "2a", 0.3171, 0.1364, 0.3157], ["C", "2a", 0.3345, 0.3113, 0.1675], ["C", "2a", 0.4169, 0.2992, 0.2639], ["H", "2a", 0.0751, 0.3851, 0.8633], ["H", "2a", 0.1006, 0.1781, 0.0456], ["H", "2a", 0.3785, 0.1279, 0.3911], ["H", "2a", 0.4437, 0.914, 0.7013], ["O", "2a", 0.3305, 0.5022, 0.0315], ["O", "2a", 0.3719, 0.1013, 0.8483], ["N", "2a", 0.2059, 0.8813, 0.5308], ["N", "2a", 0.4372, 0.4825, 0.1132], ["Se", "2a", 0.0131, 0.2572, 0.6643]], "relaxed_in": "r²SCAN+rVV10", "starting_structure": "a measured one from the Crystallography Open Database"}, "ground_state": {"method": "r²SCAN+rVV10", "program": "our DFT code", "energy_above_hull_meV_per_atom": 513, "magnetic_order": "none"}, "notes_on_the_results": {"notes": ["The remaining notes are on the crystal's structure and ground state.", "Its volume ends 8% smaller than in the measured structure from which it began. The calculation leaves out thermal and zero-point expansion."]}, "run_times": {"this_property": ["Our DFT code, r²SCAN+rVV10 single point with Bader charges (32 atoms, 112 k-points): 24 s on 16 vCPUs (AMD EPYC)."]}}